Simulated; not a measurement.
{"formula": "Fe2Rh", "space_group": "Cmmm", "property": "plasma frequency and Fermi velocity", "method": {"name": "r²SCAN", "program": "The DFT code and BoltzTraP2 26.3.1", "known_error": "In our tests on 28 metals, its plasma frequencies missed the measured ones by 13% in the median and were mostly too high, most of all in the magnets Fe and FeSn, at 1.7 and 2.6 times the measured."}, "notes": ["BoltzTraP2 interpolated the bands from 432 irreducible k-points. The sums over the Fermi surface are at 300 K, without spin–orbit coupling. The plasma frequency is Drude's, unscreened. All electrons are taken to have one mean free path λ, which isn't calculated. Correlations that make electrons heavier are left out.", "These are the figures of the magnetic order that is given, and can change much with that order.", "The remaining notes are on the crystal's structure and ground state.", "r²SCAN can give a metal moments that are too large, or that the real one lacks, and can choose the wrong order."], "caution": "The crystal's structure or ground state is in some doubt; see the notes after the results.", "values": {"plasma_frequency_eV": 4.67, "rms_fermi_velocity_1e5_m_per_s": 7.15, "resistivity_times_mean_free_path_1e-16_ohm_m2": 20.5, "lowest_plasma_frequency_eV": 4.52, "highest_plasma_frequency_eV": 4.8, "resistivity_times_mean_free_path_along_best_axis_1e-16_ohm_m2": 19.2, "resistivity_times_mean_free_path_along_worst_axis_1e-16_ohm_m2": 21.5, "spin_polarisation_of_current_percent": 86}, "structure": {"cell": {"a": 4.185, "b": 12.511, "c": 2.946}, "sites": [["Fe", "2a", 0, 0, 0], ["Fe", "2c", 0.5, 0, 0.5], ["Fe", "4i", 0, 0.3388, 0], ["Rh", "4j", 0, 0.1669, 0.5]], "relaxed_in": "r²SCAN", "starting_structure": "a calculated one from the Alexandria database"}, "ground_state": {"method": "r²SCAN", "program": "dft", "energy_above_hull_meV_per_atom": 0, "magnetic_order": "ferromagnetic"}, "notes_on_the_results": {"notes": ["The plasma frequency is 4.80 eV along c, 4.67 along b and 4.52 along a, with a root mean square of 4.67.", "The resistivity times λ is 19.2 × 10⁻¹⁶ Ω m² along c, 21.1 along b and 21.5 along a, with a harmonic mean of 20.5.", "The mean plasma frequency is 4.50 eV for the majority spin and 1.24 eV for the minority spin, which add in squares. In these sums the two spins have 0.09 and 0.12 states per eV and atom, with root-mean-square velocities of 10.8 and 2.47 × 10⁵ m/s. With one relaxation time, the current's spin polarisation is 86%, in favour of the majority spin.", "The remaining notes are on the crystal's structure and ground state.", "The ground state leaves out spin–orbit coupling, which is strong on Rh, and can change or remove the moments, and with them the order and any gap."]}, "run_times": {"this_property": ["r²SCAN single point with band energies, 3 runs (6 atoms, 1,056 k-points, spin-polarised): from 13 s (bands at 161 k-points) to 21 s (bands at 320 k-points) on 16 vCPUs (AMD EPYC), summing to 50 s.", "BoltzTraP2, band interpolation and Boltzmann transport, 2 runs (6 atoms): 28 s (14 bands, 161 irreducible k-points) and 30 s (15 bands, 432 irreducible k-points) on 4 vCPUs (Intel Xeon).", "Together these used 17 vCPU-minutes."]}}